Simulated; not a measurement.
{"formula": "Ru3Al2Si3", "space_group": "P-1", "property": "point defect", "of": {"defect": "Ru vacancy", "site": ["Ru", "2i", 0.3683, 0.0269, 0.2343]}, "method": {"name": "r²SCAN supercell at one k-point, searched from several starting structures in PBEsol, corrected for its size, and set against HSE06's band edges", "program": "VASP 6.6.1, with our DFT code for the band edges and the permittivity, and pydefect 0.10.1 for the correction"}, "notes": ["Charges from +2 to −2 were calculated, in a supercell of 80 atoms whose images lie 10.5 Å apart. There, at one mean-value k-point, away from Γ, VASP relaxed 44 defect structures with PBEsol, and then, with r²SCAN, the best at each charge that the defect held. A relaxation stops, often at its first step in the second functional, once it is predicted to gain under 4 meV more in the first or 8 meV in the second, and that gain is counted. One that runs out of steps may have up to 50 meV left. The size correction (after Kumagai and Oba) uses a static permittivity of 35 to 43 by axis, from our DFT code's perturbation theory with r²SCAN. That functional gives this crystal a direct gap of only 0.19 eV, so the permittivity is a rough one, from a coarse k-mesh that avoids the points of high symmetry. Of three sites it is on the one that is lowest at a charge of −2, by 0.24 and 0.40 eV in PBEsol. Its other charges were started only there, and on another site its levels may differ.", "The remaining notes are on the crystal's structure and ground state.", "In an intermetallic compound, boride, carbide or silicide of a transition metal, the gap in r²SCAN can be too wide as well as too narrow."], "values": {"host_band_gap_eV": 0.6, "stable_charges": [0, -1, -2], "transition_levels": [{"charges": "0/-1", "above_valence_band_eV": 0.0, "below_conduction_band_eV": 0.6, "kind": "shallow acceptor"}, {"charges": "-1/-2", "above_valence_band_eV": 0.01, "below_conduction_band_eV": 0.59, "kind": "shallow acceptor"}], "formation_energy_with_fermi_level_at_valence_band_top_eV": {"0": 1.8, "-1": 1.8, "-2": 1.81}, "formation_energy_with_fermi_level_in_mid_gap_eV": 1.21, "growth_for_these_energies": {"favours_the_defect": "most", "chemical_potentials_from_elements_at_0_K_eV": {"Ru": -1.56}, "in_equilibrium_with": ["solid RuAl₂ from the Materials Project", "solid RuSi₂ from the Materials Project"]}, "opposite_growth": {"chemical_potentials_from_elements_at_0_K_eV": {"Ru": -0.94}, "in_equilibrium_with": ["solid Ru₄AlSi₃ from our own calculations", "solid Ru₂AlSi from OQMD"], "adds_to_formation_energy_eV": 0.62}}, "structure": {"cell": {"a": 4.756, "b": 6.635, "c": 7.817, "alpha": 102.7, "beta": 106.35, "gamma": 100.59}, "sites": [["Ru", "2i", 0.0399, 0.2886, 0.4217], ["Ru", "2i", 0.1372, 0.32, 0.0571], ["Ru", "2i", 0.3683, 0.0269, 0.2343], ["Al", "2i", 0.048, 0.643, 0.2681], ["Al", "2i", 0.4219, 0.6749, 0.0592], ["Si", "2i", 0.1891, 0.9771, 0.8884], ["Si", "2i", 0.2657, 0.0253, 0.5227], ["Si", "2i", 0.4589, 0.5848, 0.6484]], "relaxed_in": "r²SCAN", "starting_structure": "a guess, made by putting other elements into another crystal's structure, and relaxing or resizing it with learned potentials"}, "ground_state": {"method": "r²SCAN", "program": "our DFT code", "energy_above_hull_meV_per_atom": 0, "magnetic_order": "none"}, "notes_on_the_results": {"notes": ["Aligned by the mean electrostatic potential, HSE06's valence-band top lies 0.27 eV below r²SCAN's, and its conduction-band bottom 0.13 eV above r²SCAN's, whose gap is 0.21 eV with the supercell's settings. Unless it is said below, a deep level stays put while those edges move, so its depth changes by that edge's shift.", "The level (0/−1) is shallow: no deeper state of its hole was found by a search that began in PBEsol, and a hydrogen-like model with a calculated band mass of 0.22 free-electron masses binds it by under 0.01 eV. The level (−1/−2) is shallow: no deeper state of its hole was found by a search that began in PBEsol, and a hydrogen-like model with a calculated band mass of 0.22 free-electron masses binds it by under 0.01 eV.", "At a charge of −2, its 6 nearest Si (at first 2.33 to 2.55 Å away) move by up to 0.1 Å outwards and 0.4 Å inwards, its 2 nearest Al (at first 2.53 to 2.82 Å away) move about 0.05 Å inwards, and its nearest Ru (at first 2.83 Å away) moves by under 0.05 Å on average.", "At a charge of 0 or above, the vacancy's holes can bond the anions around it in many ways. So further starting structures brought those anions together, or moved one towards the empty site. The most promising new structures, if any, were also relaxed in r²SCAN, and count where it finds them clearly lower. A still lower one isn't ruled out. This method can miss carriers that trap themselves on low-spin Co in its oxides, so it may miss one on Ru here, and a shallow level may in truth be deep."], "on_the_method": {"known_error": "This sort of defect wasn't checked systematically, but donors' levels deeper than 0.1 eV were 0.4 eV from measured ones on average, and anion vacancies' 0.6 eV; formation energies were 0.5 eV off for Schottky and Frenkel pairs, nearly all in halides, and a like calculation of neutral oxygen vacancies was 0.8 eV off."}}, "run_times": {"this_property": ["Our DFT code, r²SCAN single point (16 atoms, 45 k-points): 10 s on 4 vCPUs (AMD EPYC).", "Our DFT code, HSE06 single point with band energies, 2 runs (16 atoms, 72 k-points): 4.1 min (bands at 5 k-points) and 4.9 min (bands at 7 k-points) on 16 vCPUs (AMD EPYC).", "Our DFT code, r²SCAN single point with band energies (16 atoms, 96 k-points, bands at 4 k-points): 7 s on 16 vCPUs (AMD EPYC).", "Our DFT code, r²SCAN DFPT permittivity and Born charges with their ground state (16 atoms, 45 k-points): 2.4 min on 16 vCPUs (AMD EPYC).", "Our DFT code, r²SCAN DFPT Γ-point phonons with their ground state (16 atoms, 45 k-points): 44 s on 16 vCPUs (AMD EPYC).", "pydefect, finite-size charge corrections, 29 runs: 2 to 4 s each on 4 vCPUs (AMD EPYC), summing to 81 s.", "Its runs, timed or not, include those on the perfect crystal, and any on an element, but not those behind its hull of competing phases."]}}